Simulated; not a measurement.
{"formula": "Y3BS2", "space_group": "Fddd", "property": "orbital make-up of the electronic states", "method": {"name": "r²SCAN, with Löwdin's projections of the states", "program": "our DFT code", "known_error": "In our tests on 61 crystals, our DFT code and VASP agreed within 0.05 eV on a centre and 1 point on a share nine times in ten, but another choice of orbitals often changes a share by 10 to 60% of itself, and typically moves a centre by 0.1 eV, or by 0.3 for an early metal's d and 0.7 for a metal's p."}, "notes": ["Our DFT code projects the states on free atoms' orbitals, made orthogonal by Löwdin's method, and our own script averages over energy, so counts and shares are approximate.", "A shell's centre is the mean energy of the middle 80% of its filled states, over all its element's atoms, and its marks are the means around their 10% and 90% points. Its count includes its share of the bonds, so a formally empty shell has one too.", "Energies are from the Fermi level, and states are counted down to −17 eV. A shell may have gaps between its marks, so its centre is a mean and needn't be a level. Weight in a distant band can pull a mark far out, and the centre too.", "Densities of states are of both spins, and are converged to about 5%, except beside narrow peaks and in dips. Those at the Fermi level are averaged over about 0.1 eV, so beside a steep edge they take in its tail.", "The rest of the states lies in shells that aren't named, such as most elements' outer s, or in no orbital, as between the atoms. Most metals' empty p shells aren't projected on, so their neighbours' counts and shares take in part of that weight.", "The d shell of Y is wide enough to take in part of the neighbours' states, so its weight in the filled states and at the Fermi level can be too high."], "caution": "The crystal's structure or ground state is in some doubt; see the notes after the results.", "values": {"filled_shells": {"Y 4d": {"electrons_per_atom": 1.9, "centre_eV": null, "lower_mark_eV": null, "upper_mark_eV": -0.3}, "B 2p": {"electrons_per_atom": 2.7, "centre_eV": -0.63, "lower_mark_eV": -1.5, "upper_mark_eV": -0.2}, "S 3p": {"electrons_per_atom": 4.7, "centre_eV": -4.22, "lower_mark_eV": -5.3, "upper_mark_eV": -3.4}}, "states_at_the_fermi_level_per_eV_per_atom": 0.19, "mean_states_per_eV_per_atom_in_ranges_from_the_fermi_level": {"−1.5 to 0 eV": 0.67, "−0.3 to 0 eV": 0.79, "0 to 0.3 eV": 0.096, "0 to 1.5 eV": 0.21}, "shares_at_the_fermi_level_percent": {"Y 4d": 48, "B 2p": 44, "S 3p": 5, "the rest": 4}, "states_at_the_fermi_level_per_eV_per_atom_of_its_element": {"Y 4d": 0.18, "B 2p": 0.5, "S 3p": 0.028}}, "structure": {"origin_choice": 2, "cell": {"a": 7.834, "b": 11.02, "c": 23.212}, "sites": [["Y", "16e", 0.351, 0.125, 0.125], ["Y", "32h", 0.1142, 0.3633, 0.2128], ["B", "16g", 0.125, 0.125, 0.0413], ["S", "16g", 0.125, 0.125, 0.3778], ["S", "16g", 0.125, 0.125, 0.5445]], "relaxed_in": "r²SCAN", "starting_structure": "a calculated one from the Alexandria database"}, "ground_state": {"method": "r²SCAN", "program": "our DFT code", "energy_above_hull_meV_per_atom": 23, "magnetic_order": "none"}, "notes_on_the_results": {"notes": ["Part of Y 4d lies far down, among the s bands, which pull its lower mark down to −8.5 eV, and can pull its centre too, which comes out at −2.69 eV, so neither is given as a value.", "Within 1.5 eV of the Fermi level the density of states, per eV and atom and averaged over about 0.1 eV, is highest (0.95) at −0.20 eV. It stays above half of that from −1.23 to −0.03 eV. Unaveraged, it is under 0.002, as in a gap or a very light band, from about −3.12 to −1.37 eV.", "The remaining notes are on the crystal's structure and ground state.", "The ground state's bands, in r²SCAN, touch or overlap only slightly, and that functional can close a real gap."]}, "run_times": {"this_property": ["Our DFT code, r²SCAN single point with density of states (24 atoms, 6×6×6 k-mesh, 11×11×11 k-mesh for the density of states): 1.7 min on 16 vCPUs (AMD EPYC)."]}}